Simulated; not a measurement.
{"formula": "RhSe2", "space_group": "Pa-3", "property": "relaxed structure and ground state", "method": {"name": "BEEF-vdW", "program": "VASP 6.6.1", "in_general": "The crystal is relaxed with density functional theory in VASP, a plane-wave PAW code, using BEEF-vdW, a nonlocal van der Waals functional that was trained on molecules, solids and surfaces, with spin. DFT starts from a learned potential's guess (PET-MAD or PET-OMat) where that lies near the starting structure, and from the starting structure too where the guess goes far. A few collinear magnetic orders are tried wherever a moment survives, and the relaxation keeps the starting symmetry unless such an order lowers it. All this is at 0 K, for perfectly ordered crystals, without zero-point energy, spin–orbit coupling or a Hubbard U. VASP gives the energies, forces and stresses, and our own optimiser moves the atoms and the cell, with the stress corrected for the finite cutoff."}, "values": {"volume_Å3_per_atom": 19.3, "density_g_per_cm3": 7.48, "formation_energy_eV_per_atom": -0.35, "band_gap_eV": 0.0, "magnetic_order": "none"}, "structure": {"cell": {"a": 6.141}, "sites": [["Rh", "4a", 0, 0, 0], ["Se", "8c", 0.3793, 0.3793, 0.3793]], "relaxed_in": "BEEF-vdW", "starting_structure": "a calculated one from the Materials Project", "before_relaxation": {"space_group": "Pa-3", "cell": {"a": 6.05}, "sites": [["Rh", "4a", 0, 0, 0], ["Se", "8c", 0.3773, 0.3773, 0.3773]]}}, "notes_on_the_results": {"notes": ["Relaxed RhSe₂: space group Pa-3, 12 atoms in the primitive cell, 19.30 Å³ per atom, 7.48 g/cm³", "Neighbours: Rh has 6 Se at 2.55 Å [RhSe₆ octahedron, angles 85 to 95°]. Se has 3 Rh at 2.55 Å and 1 Se at 2.57 Å.", "Formation energy: −0.350 eV per atom, from fcc Rh (space group Fm-3m) and trigonal Se (space group P3_121).", "Magnetism: no moments. No lower state came from starting with parallel spins.", "Band gap (BEEF-vdW): none, so it is a metal. The density of states at the Fermi level, averaged over about 0.1 eV, is 0.73 per eV per atom."]}, "run_times": {"this_calculation": ["VASP, BEEF-vdW single point, 4 runs (12 atoms): from 30 s (5×5×5 k-mesh, light settings) to 80 s (5×5×5 k-mesh, spin-polarised, light settings) on 16 vCPUs (AMD EPYC), summing to 3.8 min.", "The learned potential PET-OMat, finite-difference Hessian to precondition DFT's relaxation (12 atoms): 8 s on 4 vCPUs (AMD EPYC).", "VASP, BEEF-vdW relaxation (12 atoms, 5×5×5 k-mesh, 4 steps): 2.9 min on 16 vCPUs (AMD EPYC).", "VASP, BEEF-vdW single point with band energies (12 atoms, 250 k-points, bands at 35 k-points): 1.7 min on 16 vCPUs (AMD EPYC).", "Together these used 2.3 vCPU-hours."]}}